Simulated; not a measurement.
{"title": "Selective deposition: GaCl₃ [gallium trichloride] on a layer of the inhibitor SiMe₃(NMe₂) [(dimethylamino)trimethylsilane] on amorphous SiO₂ with 4.1 OH per nm²", "layer": {"each_molecule_binds_by": "SiMe₃(NMe₂) + H* → SiC₃H₉* + C₂H₇N", "molecules_in_the_full_cell": 4, "molecules_per_nm2": 2.8, "note": "The layer is taken as given here, whether or not it would form and last at a process's temperature."}, "notation": "A star marks what is bound to the surface, and an inhibitor's group is written as its formula in square brackets.", "series": [{"series": "Selective deposition: GaCl₃ [gallium trichloride] on a layer of SiMe₃(NMe₂) [(dimethylamino)trimethylsilane] on each surface", "what_changes": "the surface"}, {"series": "Selective deposition: each precursor on a layer of SiMe₃(NMe₂) [(dimethylamino)trimethylsilane] on amorphous SiO₂ with 4.1 OH per nm²", "what_changes": "the precursor"}, {"series": "Selective deposition: GaCl₃ [gallium trichloride] on a layer of each inhibitor on amorphous SiO₂ with 4.1 OH per nm²", "what_changes": "the inhibitor"}], "method": {"slab": "The slab was cut from a glass that the learned potential PET-MAD-S 1.6 quenched from the melt, and that r²SCAN+rVV10 relaxed to zero stress. Its lower part is held, and the cut bonds there are capped with H or OH. That potential chose which silanols to condense, and annealed the top, and r²SCAN+rVV10 then chose among several forms. Learned potentials proposed the layer's packing. For this record DFT relaxed all but the 34 held atoms of the slab's 149 (Si₃₃C₁₂H₄₄O₆₀), in a periodic cell of 12.05 by 12.04 Å at 91° (1.45 nm²) that is 27.5 Å high. Those atoms and that height are the full layer's.", "dft": "Plane-wave PAW DFT, with a cutoff of 540 eV (around which the plane waves fade out), the Γ point alone, Gaussian smearing of 0.01 eV and a dipole correction. Each gas is one molecule in a box, at the same cutoff. Structures were converged on r²SCAN+rVV10's own forces, to 0.05 eV/Å, or at worst 0.1, unless a doubt says otherwise, by our optimiser, in which a learned potential only chooses the next point. Each energy is then a single point with a search for lower electronic states, magnetic ones included. The values in HSE06-D3(BJ), optB88-vdW, rev-vdW-DF2 and ωB97M-V are such single points on r²SCAN+rVV10's structures, and not those methods' own minima or saddles.", "search": "The structures were proposed by the potential PET-MAD (PET-MAD-S 1.6, learned from r²SCAN without spin), with D3(BJ) added. For binding, the whole precursor was dropped on the layer from up to 32 starts, and the lowest were briefly annealed with the layer. A reaction's own start counts as bound too, unless the potential's way in to it has a hump that would hinder it. A lower start behind such a hump is noted, or listed as a reaction if it binds by over 1.8 eV. Each search's energies count from the lowest, in DFT, of a few forms of the layer alone, among them any lower one that it had itself made. These reactions were searched, unless a note says otherwise: the sort that is fastest on the clean face and up to two others, at the roomiest places that the layer leaves, and the likeliest of a few sorts of attack on the inhibitor. For each, the precursor was lowered into the layer from up to 32 starts, held with its bonds half made, and annealed. The lowest structures were climbed to saddles, or scanned along those bonds. Where the top was low, the precursor was also drawn back out by stages, to look for a higher point on its way in. DFT then converged the best path's top and its products, but didn't follow the path between them. A saddle has a negative curvature in DFT along the reacting bonds, and may have soft unstable motions besides. Where none was reached, the top is a structure that springs held, without the springs' energy, which can lie above or below the true saddle. Where the way in has a top too, the values are for the one whose free energy at 500 K is estimated to be higher, and each rate takes whichever is higher by its own method and temperature. A second learned potential also annealed some of the best structures, and its structure is used where DFT found that clearly lower. A lower pose or path, or another reaction altogether, may exist.", "states": "All of these are r²SCAN+rVV10's, unless a key names another method. An atom's number is its place in the cell, and a bonded neighbour is any atom within about 1.3 times the sum of the covalent radii, which at a saddle can be a mere contact. Energies count from the surface before the step, with any arriving gas far away. A slab's gap and edges are those of the whole thin slab at its k-points, surface states and underside included, so they aren't the material's own. The dipole is the whole cell's, and is positive where its positive end is on top. The room above a site is the mean distance to the inhibitors' nearest heavy atom from points 1.5, 3 and 4.5 Å above it, each counted up to 6 Å. Positions are those of the precursor and the atoms that hold it, with the vacuum along +z.", "rates": "Rates are by transition-state theory, from each named method's energies on r²SCAN+rVV10's structures, with a value for each temperature. The spread is the range of the methods' logarithms. rev-vdW-DF2 and optB88-vdW are close kin, so their agreement shows little. Gases are ideal, with their translation, rigid rotation, symmetry number and spin. Calculated vibrations are r²SCAN+rVV10's harmonic ones, of the whole molecule and of the surface's light atoms that it engages. A small imaginary one counts as real, and any under 50 cm⁻¹ is raised to that. Vibrations from the clean face are r²SCAN+rVV10's harmonic ones for the same sort of state without the inhibitor, so they leave out any entropy that crowding takes. Estimated vibrations come from a rule of ours, which turns a gas's rigid motions into soft vibrations and is fitted to calculated ones, so their prefactors are only typical ones. On 919 calculated states, most of them outside that fit, it misses the free energy's thermal part by 12% on average (about 13-fold in a rate at 280 °C), and by far more with bulky ligands, so it's shifted to match a like calculated state where there is one. Every site is taken to cover 0.2 nm², to match the calculated one, to ignore its neighbours and to trap each molecule that strikes it while it's empty. Desorption follows from that by detailed balance. “At once” marks a constant over kT/h, about 10¹³ s⁻¹, where this theory fails and no spread is given. A reaction's rate is how fast an unreacted site is converted for good, if that were its only reaction. A product can fall back until its by-product leaves, or until a further step uses it up, which is assumed to take a second. Only the time that a site spends unreacted is counted, so a rate can exceed that step's. The rate includes the wait for a molecule, so it can't exceed the collisions, and methods that all reach that limit may still differ on the barrier. Tunnelling, other conformers and a weakly bound molecule's free gliding are left out, so the spread isn't the whole error. These are single steps on an ideal face, and not rates of growth."}, "known_errors": ["This method's transition states missed our check against measurements: r²SCAN+rVV10 put 18 of 19, mostly of small molecules on silicon and metals, lower against the gas than experiments do, and was off by 0.38 eV on average (76% of their mean size, or 3.7 decades in a rate at 250 °C), and rev-vdW-DF2 by 0.30 eV (59%). A second check judged r²SCAN+rVV10's mean errors by pass marks that we fixed beforehand. Its measurements are mostly of small molecules, and its desorptions mostly of weakly bound ones, near 200 K. The 55 free-energy barriers to desorption from metals were 22% off, mostly too high, which passes, but is no better than guessing one value for all (rev-vdW-DF2 was 30% off, mostly too low, and misses). Without Au and Ag r²SCAN+rVV10's error is 32%, which would miss. The 31 on bare oxides and graphite were 18% off, which passes (rev-vdW-DF2 was 29% off, and misses). The 20 prefactors of desorption were 1.5 decades off, mostly too high, which only just passes, but is no better than guessing one value for all. The 16 free-energy barriers to a first reaction on metals were 26% off, mostly too low, which misses (rev-vdW-DF2 was 26% off, mostly too low, and misses). The 14 free-energy barriers to a layer's decomposition on metals were 51% off, mostly too high, which misses, and is no better than guessing one value for all (rev-vdW-DF2 was 50% off, and misses). The worst was four times too high, in a perfect layer that left its fragments no free site, and 3 more layers gave no value. The 10 chances that a precursor reacts at a collision were 4.2 decades off, too high in 8, which misses, and is no better than guessing one value for all (rev-vdW-DF2 was 4.0 decades off, too high in 8, and misses). About half of those references are our estimates from the dose that saturates a face, whereas the calculation is for its best site. The 12 chances that H₂ or CH₄ reacts at a collision with a metal were 1.6 decades off, too high in 12, which passes (rev-vdW-DF2 was 1.0 decades off, too high in 10, and passes). The 43 full layers' densities were 27% off, which misses. On metals the outcome was right for 42 of 43 molecules that react on heating, and 18 of 27 that leave whole, which misses. Another 5 of its slowest cases hadn't ended. No rate was checked for a precursor of Mo, Ru or Hf, on a native oxide, or for any precursor on a layer.", "The layer is one packing in a small periodic cell, on an ideal slab, and a missing molecule repeats in every cell. A real layer has a range of gaps, and boundaries and dirt, and can spread aside to make room. A co-reactant can also change it, as by hydrolysing a silane's remaining ligands. So these numbers don't say whether a real film grows. No barrier in a layer has been checked against a measurement.", "Forty cases on layers were searched again, from another seed and with twice the effort. In r²SCAN+rVV10, 76 bound states moved by 0.06 eV on average (5% of the binding), and three were lower by 0.2 to 0.9 eV. 126 reactions' tops moved by 0.15 eV (13% of their mean distance from the gas's level): 12 were lower by 0.2 to 1.3 eV, and 14 higher by 0.2 to 1.0. So the fastest rate at 250 °C moved over a hundredfold on 17 of 75 faces. Both searches share their potentials and their rules for sites, and can miss the same path.", "Outside the rates, energies are electronic ones, extrapolated to no smearing, with no zero-point, thermal or entropy terms and no spin–orbit coupling. They hold for this slab and coverage, and the slab's size wasn't varied for this case.", "These are calculated steps on ideal slabs, and no forecast of whether or where a film grows, even where the methods agree. A rule that we built on such steps called 22 of 50 published cases of selective deposition rightly (44%), where always saying “no selectivity” gets 25.", "The SiO₂ slab isn't in its lowest form. The values here count from the slab as it was prepared, unless they say otherwise."], "doubts": ["This is one patch of 1.5 nm² of one glass, whose sites differ from each other and from other patches'. It has strained small rings, and hollows about 5 Å deep."], "on_the_full_layer": {"the_layer_alone": {"room_above_the_roomiest_site_Å": 3.2, "gap_eV": {"r²SCAN+rVV10": 5.7, "HSE06-D3(BJ)": 6.59}, "band_edges_from_the_vacuum_eV": {"r²SCAN+rVV10": {"highest_filled": -6.93, "lowest_empty": -1.22}, "HSE06-D3(BJ)": {"highest_filled": -7.57, "lowest_empty": -0.97}}, "dipole_e_Å": 0.06}, "binding": {"value": {"quantity": "adsorption energy of the whole precursor, which is negative where it binds", "eV": {"r²SCAN+rVV10": -0.68, "HSE06-D3(BJ)": -0.76, "optB88-vdW": -0.73, "rev-vdW-DF2": -0.54, "ωB97M-V": -0.68}, "agreement": "The slab's 5 methods with dispersion agree on the sign, and span 0.22 eV, or 32% of r²SCAN+rVV10's value."}, "held_by": "bonding of its Ga to an inhibitor's C", "shortest_distances_Å": {"its Ga to an inhibitor's C": 2.39}, "height_of_its_Ga_above_the_undisturbed_layer's_highest_heavy_atom_Å": 0.1, "bader_charge_of_the_bound_molecule_e": -0.11}, "reactions": [{"sort": "exchange of its Cl with the face's O–H", "equation": "O–H* + GaCl₃ → O–GaCl₂* + HCl"}, {"sort": "an attack across the Si–O bond that anchors the inhibitor", "equation": "O–[C₃H₉Si]* + GaCl₃ → O–GaCl₂* + [C₃H₉Si]Cl"}], "rates": {"celsius": [150, 250, 350], "gas_pressure_Pa": 10, "log10_collisions_with_a_site_per_second": [4.3, 4.2, 4.2], "the_whole_molecule": {"vibrations": "estimated", "entropy_of_adsorption_J_per_mol_K_at_250_C_and_1_bar": -192, "desorption": {"log10_prefactor_per_second_at_250_C": 18.1, "arrhenius_activation_energy_eV_at_250_C": {"r²SCAN+rVV10": 0.7, "rev-vdW-DF2": 0.56, "optB88-vdW": 0.75, "HSE06-D3(BJ)": 0.78, "ωB97M-V": 0.7}, "log10_rate_constant_per_second": {"r²SCAN+rVV10": [9.7, 11.3, 12.4], "rev-vdW-DF2": [11.4, 12.7, "at once"], "optB88-vdW": [9.1, 10.8, 12.0], "HSE06-D3(BJ)": [8.8, 10.6, 11.8], "ωB97M-V": [9.7, 11.3, 12.4], "spread": [2.6, 2.1, null]}}, "log10_share_of_sites_taken_if_it_did_not_react": {"r²SCAN+rVV10": [-5.4, -7.1, -8.2], "rev-vdW-DF2": [-7.1, -8.5, -9.3], "optB88-vdW": [-4.8, -6.6, -7.8], "HSE06-D3(BJ)": [-4.5, -6.3, -7.6], "ωB97M-V": [-5.4, -7.1, -8.2], "spread": [2.6, 2.2, 1.7]}}, "reactions": [{"equation": "O–H* + GaCl₃ → O–GaCl₂* + HCl"}, {"equation": "O–[C₃H₉Si]* + GaCl₃ → O–GaCl₂* + [C₃H₉Si]Cl, where the inhibitor's group is in square brackets", "vibrations": "estimated", "over_its_transition_state_from_the_bound_molecule": {"log10_prefactor_per_second_at_250_C": 13.1, "log10_rate_constant_per_second": {"r²SCAN+rVV10": [-5.5, -2.0, 0.4], "rev-vdW-DF2": [-6.2, -2.5, 0.0], "optB88-vdW": [-5.9, -2.3, 0.2], "HSE06-D3(BJ)": [-7.5, -3.6, -0.9], "ωB97M-V": [-4.3, -1.0, 1.3], "spread": [3.2, 2.6, 2.2]}}, "log10_rate_per_site_per_second_if_it_were_the_only_reaction": {"r²SCAN+rVV10": [-11.0, -9.1, -7.8], "rev-vdW-DF2": [-13.3, -10.9, -9.3], "optB88-vdW": [-10.7, -8.8, -7.6], "HSE06-D3(BJ)": [-12.0, -9.9, -8.5], "ωB97M-V": [-9.7, -8.0, -6.9], "spread": [3.6, 2.9, 2.4]}}]}}, "on_the_layer_with_one_molecule_missing": {"the_layer_alone": {"room_above_the_roomiest_site_Å": 4.3, "gap_eV": {"r²SCAN+rVV10": 5.64, "HSE06-D3(BJ)": 6.53}, "band_edges_from_the_vacuum_eV": {"r²SCAN+rVV10": {"highest_filled": -7.07, "lowest_empty": -1.43}, "HSE06-D3(BJ)": {"highest_filled": -7.71, "lowest_empty": -1.18}}, "dipole_e_Å": -0.1}, "binding": {"value": {"quantity": "adsorption energy of the whole precursor, which is negative where it binds", "eV": {"r²SCAN+rVV10": -1.09, "HSE06-D3(BJ)": -1.11, "optB88-vdW": -1.05, "rev-vdW-DF2": -0.86, "ωB97M-V": -1.1}, "agreement": "The slab's 5 methods with dispersion agree on the sign, and span 0.25 eV, or 23% of r²SCAN+rVV10's value."}, "held_by": "bonding of its Ga to the face's O", "shortest_distances_Å": {"its Ga to the face's O": 2.01}, "height_of_its_Ga_above_the_undisturbed_layer's_highest_heavy_atom_Å": -0.3, "bader_charge_of_the_bound_molecule_e": -0.08}, "reactions": [{"sort": "exchange of its Cl with the face's O–H", "equation": "O–H* + GaCl₃ → O–GaCl₂* + HCl", "outcome": "DFT converged a saddle, which in the learned potential leads from the whole precursor to the products. On the way in between the inhibitors, the potential found no hump that lay above both its own top of the reaction and a level 1.1 eV under the gas.", "values": [{"quantity": "energy of the saddle, from the layer and the gas apart", "eV": {"r²SCAN+rVV10": -0.28, "HSE06-D3(BJ)": -0.17, "optB88-vdW": -0.22, "rev-vdW-DF2": -0.01, "ωB97M-V": -0.18}, "agreement": "The slab's 5 methods with dispersion agree on the sign, and span 0.27 eV, or 96% of r²SCAN+rVV10's value."}, {"quantity": "barrier, from the bound precursor to the saddle", "eV": {"r²SCAN+rVV10": 0.81, "HSE06-D3(BJ)": 0.94, "optB88-vdW": 0.83, "rev-vdW-DF2": 0.85, "ωB97M-V": 0.91}, "agreement": "The slab's 5 methods with dispersion span 0.13 eV, or 16% of r²SCAN+rVV10's value."}, {"quantity": "that top less the same reaction's on the clean face, each from its own reactants apart, in its own cell and at its own best site, which needn't be the same one", "eV": {"r²SCAN+rVV10": 0.3, "HSE06-D3(BJ)": 0.29, "optB88-vdW": 0.23, "rev-vdW-DF2": 0.34, "ωB97M-V": 0.19}, "agreement": "The slab's 5 methods with dispersion agree on the sign, and span 0.15 eV, or 50% of r²SCAN+rVV10's value."}, {"quantity": "reaction energy with all the products on the surface, from the layer and the gas apart", "eV": {"r²SCAN+rVV10": -0.61, "HSE06-D3(BJ)": -0.58, "optB88-vdW": -0.6, "rev-vdW-DF2": -0.37, "ωB97M-V": -0.61}, "agreement": "The slab's 5 methods with dispersion agree on the sign, and span 0.24 eV, or 39% of r²SCAN+rVV10's value."}, {"quantity": "reaction energy with its last product in the gas, from the layer and the gas apart", "eV": {"r²SCAN+rVV10": -0.17, "HSE06-D3(BJ)": -0.12, "optB88-vdW": -0.12, "rev-vdW-DF2": 0.04, "ωB97M-V": -0.22}, "agreement": "The slab's 5 methods with dispersion disagree on the sign, and span 0.26 eV, or 153% of r²SCAN+rVV10's value."}], "states": [{"state": "the reaction's top", "energy_eV": -0.28, "lengths_Å": {"H98–Cl139": 1.52, "Ga138–O97": 1.91, "O97–H98": 1.23, "Ga138–O94": 2.13, "Ga138–Cl139": 2.7}, "height_of_its_Ga_above_the_undisturbed_layer's_highest_heavy_atom_Å": -0.9, "bonded_neighbours_Å": {"O94": "H95 1.01, Si72 1.64, Ga138 2.13", "O97": "H98 1.23, Si79 1.63, Ga138 1.91", "H98": "O97 1.23, Cl139 1.52", "Ga138": "O97 1.91, O94 2.13, Cl141 2.12, Cl140 2.13, Cl139 2.70", "Cl139": "H98 1.52, Ga138 2.70"}, "bader_charges_e": {"O94": -1.5, "O97": -1.46, "H98": 0.53, "Ga138": 1.78, "Cl139": -0.6}, "gap_eV": {"r²SCAN+rVV10": 5.14, "HSE06-D3(BJ)": 6.07}, "dipole_e_Å": -0.78}, {"state": "the products on the surface", "energy_eV": -0.61, "lengths_Å": {"H98–Cl139": 1.32, "Ga138–O97": 1.84, "O97–H98": 1.72, "Ga138–O94": 1.99, "Ga138–Cl139": 4.08}, "height_of_its_Ga_above_the_undisturbed_layer's_highest_heavy_atom_Å": -1.1, "bonded_neighbours_Å": {"O94": "H95 1.02, Si72 1.65, Ga138 1.99", "O97": "Si79 1.61, Ga138 1.84", "H98": "Cl139 1.32", "Ga138": "O97 1.84, O94 1.99, Cl141 2.11, Cl140 2.13", "Cl139": "H98 1.32"}, "bader_charges_e": {"O94": -1.49, "O97": -1.5, "H98": 0.39, "Ga138": 1.81, "Cl139": -0.43}, "gap_eV": {"r²SCAN+rVV10": 5.32, "HSE06-D3(BJ)": 6.25}, "dipole_e_Å": -0.64}, {"state": "the surface without what leaves", "energy_eV": -0.17, "lengths_Å": {"Ga138–O97": 1.81, "Ga138–O94": 2.0}, "height_of_its_Ga_above_the_undisturbed_layer's_highest_heavy_atom_Å": -1.1, "bonded_neighbours_Å": {"O94": "H95 1.02, Si72 1.65, Ga138 2.00", "O97": "Si79 1.60, Ga138 1.81", "Ga138": "O97 1.81, O94 2.00, Cl141 2.12, Cl140 2.14"}, "bader_charges_e": {"O94": -1.49, "O97": -1.51, "Ga138": 1.81}, "gap_eV": {"r²SCAN+rVV10": 5.38, "HSE06-D3(BJ)": 6.28}, "dipole_e_Å": -0.51}], "positions_Å": {"the reaction's top": "Si72 8.28 6.35 14.66; Si79 11.21 6.60 14.86; O94 8.55 5.04 15.61; H95 7.86 4.31 15.76; O97 11.24 5.38 15.94; H98 12.05 5.37 16.87; Ga138 9.89 5.10 17.26; Cl139 12.36 5.23 18.35; Cl140 9.14 6.86 18.19; Cl141 9.38 3.18 18.00"}}, {"sort": "an attack across the Si–O bond that anchors the inhibitor", "equation": "O–[C₃H₉Si]* + GaCl₃ → O–GaCl₂* + [C₃H₉Si]Cl", "outcome": "DFT converged a saddle, which in the learned potential leads from the whole precursor to the products. On the way in between the inhibitors, the potential found no hump that lay above both its own top of the reaction and a level 1.1 eV under the gas.", "values": [{"quantity": "energy of the saddle, from the layer and the gas apart", "eV": {"r²SCAN+rVV10": 0.49, "HSE06-D3(BJ)": 0.56, "optB88-vdW": 0.46, "rev-vdW-DF2": 0.71, "ωB97M-V": 0.39}, "agreement": "The slab's 5 methods with dispersion agree on the sign, and span 0.32 eV, or 65% of r²SCAN+rVV10's value."}, {"quantity": "barrier, from the bound precursor to the saddle", "eV": {"r²SCAN+rVV10": 1.58, "HSE06-D3(BJ)": 1.66, "optB88-vdW": 1.52, "rev-vdW-DF2": 1.57, "ωB97M-V": 1.49}, "agreement": "The slab's 5 methods with dispersion span 0.17 eV, or 11% of r²SCAN+rVV10's value."}, {"quantity": "reaction energy with all the products on the surface, from the layer and the gas apart", "eV": {"r²SCAN+rVV10": -0.37, "HSE06-D3(BJ)": -0.35, "optB88-vdW": -0.34, "rev-vdW-DF2": -0.11, "ωB97M-V": -0.42}, "agreement": "The slab's 5 methods with dispersion agree on the sign, and span 0.31 eV, or 84% of r²SCAN+rVV10's value."}, {"quantity": "reaction energy with its last product in the gas, from the layer and the gas apart", "eV": {"r²SCAN+rVV10": -0.1, "HSE06-D3(BJ)": -0.02, "optB88-vdW": 0.15, "rev-vdW-DF2": 0.11, "ωB97M-V": -0.04}, "agreement": "The slab's 5 methods with dispersion disagree on the sign, and span 0.25 eV, about a value near zero."}], "states": [{"state": "the reaction's top", "energy_eV": 0.49, "lengths_Å": {"Si112–Cl139": 2.64, "Ga138–O96": 1.86, "Si112–O96": 2.37, "Ga138–Cl139": 2.21}, "height_of_its_Ga_above_the_undisturbed_layer's_highest_heavy_atom_Å": -0.5, "bonded_neighbours_Å": {"O96": "Si74 1.63, Ga138 1.86", "Si112": "C113 1.85, C121 1.86, C117 1.87, Cl139 2.64", "Ga138": "O96 1.86, Cl141 2.13, Cl140 2.16, Cl139 2.21", "Cl139": "Ga138 2.21, Si112 2.64"}, "bader_charges_e": {"O96": -1.52, "Si112": 2.83, "Ga138": 1.75, "Cl139": -0.62}, "gap_eV": {"r²SCAN+rVV10": 4.84, "HSE06-D3(BJ)": 5.73}, "dipole_e_Å": -0.54}, {"state": "the products on the surface", "energy_eV": -0.37, "lengths_Å": {"Si112–Cl139": 2.2, "Ga138–O96": 1.78, "Si112–O96": 3.54, "Ga138–Cl139": 2.4}, "height_of_its_Ga_above_the_undisturbed_layer's_highest_heavy_atom_Å": -0.4, "bonded_neighbours_Å": {"O96": "Si74 1.59, Ga138 1.78", "Si112": "C121 1.85, C117 1.85, C113 1.86, Cl139 2.20", "Ga138": "O96 1.78, Cl141 2.13, Cl140 2.15, Cl139 2.40", "Cl139": "Si112 2.20, Ga138 2.40"}, "bader_charges_e": {"O96": -1.52, "Si112": 2.91, "Ga138": 1.78, "Cl139": -0.71}, "gap_eV": {"r²SCAN+rVV10": 5.25, "HSE06-D3(BJ)": 6.19}, "dipole_e_Å": -0.35}, {"state": "the surface without what leaves", "energy_eV": -0.1, "lengths_Å": {"Ga138–O96": 1.79}, "height_of_its_Ga_above_the_undisturbed_layer's_highest_heavy_atom_Å": -1.8, "bonded_neighbours_Å": {"O96": "Si74 1.59, Ga138 1.79", "Ga138": "O96 1.79, O92 2.03, Cl140 2.13, Cl141 2.14"}, "bader_charges_e": {"O96": -1.51, "Ga138": 1.81}, "gap_eV": {"r²SCAN+rVV10": 5.44, "HSE06-D3(BJ)": 6.36}, "dipole_e_Å": -0.5}]}], "rates": {"celsius": [150, 250, 350], "gas_pressure_Pa": 10, "log10_collisions_with_a_site_per_second": [4.3, 4.2, 4.2], "the_whole_molecule": {"vibrations": "estimated", "entropy_of_adsorption_J_per_mol_K_at_250_C_and_1_bar": -189, "desorption": {"log10_prefactor_per_second_at_250_C": 17.9, "arrhenius_activation_energy_eV_at_250_C": {"r²SCAN+rVV10": 1.12, "rev-vdW-DF2": 0.89, "optB88-vdW": 1.08, "HSE06-D3(BJ)": 1.14, "ωB97M-V": 1.13}, "log10_rate_constant_per_second": {"r²SCAN+rVV10": [4.5, 7.1, 8.8], "rev-vdW-DF2": [7.3, 9.3, 10.7], "optB88-vdW": [5.0, 7.4, 9.1], "HSE06-D3(BJ)": [4.3, 6.9, 8.7], "ωB97M-V": [4.4, 7.0, 8.7], "spread": [3.0, 2.4, 2.0]}}, "log10_share_of_sites_taken_if_it_did_not_react": {"r²SCAN+rVV10": [-0.4, -2.9, -4.6], "rev-vdW-DF2": [-3.0, -5.1, -6.5], "optB88-vdW": [-0.8, -3.2, -4.9], "HSE06-D3(BJ)": [-0.3, -2.7, -4.5], "ωB97M-V": [-0.4, -2.8, -4.5], "spread": [2.7, 2.4, 2.0]}}, "reactions": [{"equation": "O–H* + GaCl₃ → O–GaCl₂* + HCl", "vibrations": "calculated and from the clean face and estimated", "over_its_transition_state_from_the_bound_molecule": {"log10_prefactor_per_second_at_250_C": 13.1, "arrhenius_activation_energy_eV_at_250_C": {"r²SCAN+rVV10": 0.8, "rev-vdW-DF2": 0.84, "optB88-vdW": 0.82, "HSE06-D3(BJ)": 0.93, "ωB97M-V": 0.91}, "log10_rate_constant_per_second": {"r²SCAN+rVV10": [3.6, 5.4, 6.6], "rev-vdW-DF2": [3.1, 5.0, 6.3], "optB88-vdW": [3.3, 5.2, 6.4], "HSE06-D3(BJ)": [2.1, 4.2, 5.6], "ωB97M-V": [2.3, 4.4, 5.8], "spread": [1.5, 1.2, 1.0]}}, "log10_reverse_rate_constant_per_second": {"r²SCAN+rVV10": [9.0, 9.6, 10.0], "rev-vdW-DF2": [8.7, 9.4, 9.9], "optB88-vdW": [8.4, 9.2, 9.7], "HSE06-D3(BJ)": [8.2, 8.9, 9.5], "ωB97M-V": [7.9, 8.7, 9.3], "spread": [1.1, 0.9, 0.7]}, "desorption_of_its_by_product": {"log10_prefactor_per_second_at_250_C": 15.5, "arrhenius_activation_energy_eV_at_250_C": {"r²SCAN+rVV10": 0.38, "rev-vdW-DF2": 0.34, "optB88-vdW": 0.41, "HSE06-D3(BJ)": 0.39, "ωB97M-V": 0.33}, "log10_rate_constant_per_second": {"r²SCAN+rVV10": [11.1, 11.9, 12.5], "rev-vdW-DF2": [11.4, 12.2, 12.7], "optB88-vdW": [10.6, 11.6, 12.2], "HSE06-D3(BJ)": [10.9, 11.8, 12.4], "ωB97M-V": [11.6, 12.4, 12.9], "spread": [1.0, 0.8, 0.7]}}, "log10_chance_that_a_colliding_molecule_reacts_before_it_leaves": {"r²SCAN+rVV10": [-1.0, -1.7, -2.2], "rev-vdW-DF2": [-4.2, -4.3, -4.4], "optB88-vdW": [-1.7, -2.3, -2.7], "HSE06-D3(BJ)": [-2.3, -2.8, -3.1], "ωB97M-V": [-2.1, -2.6, -3.0], "spread": [3.2, 2.6, 2.2]}, "log10_rate_per_site_per_second_if_it_were_the_only_reaction": {"r²SCAN+rVV10": [3.1, 2.5, 2.0], "rev-vdW-DF2": [0.1, -0.1, -0.2], "optB88-vdW": [2.5, 2.0, 1.5], "HSE06-D3(BJ)": [1.7, 1.5, 1.1], "ωB97M-V": [1.9, 1.6, 1.2], "spread": [3.0, 2.6, 2.2]}}, {"equation": "O–[C₃H₉Si]* + GaCl₃ → O–GaCl₂* + [C₃H₉Si]Cl, where the inhibitor's group is in square brackets", "vibrations": "estimated", "over_its_transition_state_from_the_bound_molecule": {"log10_prefactor_per_second_at_250_C": 13.1, "log10_rate_constant_per_second": {"r²SCAN+rVV10": [-6.3, -2.6, 0.0], "rev-vdW-DF2": [-6.1, -2.5, 0.0], "optB88-vdW": [-5.5, -1.9, 0.5], "HSE06-D3(BJ)": [-7.2, -3.4, -0.7], "ωB97M-V": [-5.1, -1.7, 0.7], "spread": [2.1, 1.7, 1.4]}}, "log10_rate_per_site_per_second_if_it_were_the_only_reaction": {"r²SCAN+rVV10": [-6.7, -5.4, -4.7], "rev-vdW-DF2": [-9.1, -7.5, -6.4], "optB88-vdW": [-6.2, -5.1, -4.4], "HSE06-D3(BJ)": [-7.6, -6.1, -5.2], "ωB97M-V": [-5.5, -4.4, -3.8], "spread": [3.6, 3.1, 2.6]}}]}}, "run_times": ["annealing of the layer with the learned potential PET-MAD and D3(BJ), 2 runs (137 to 149 atoms): 374 to 556 s each on 16 vCPUs (AMD EPYC).", "search for the precursor's poses on the layer with the learned potential PET-MAD and D3(BJ), 2 runs (141 to 153 atoms): 737 to 781 s each on 16 vCPUs (Intel Xeon).", "search for the precursor's reaction in the layer with the learned potential PET-MAD and D3(BJ), 4 runs (141 to 153 atoms): 3,005 to 4,458 s each on 16 vCPUs (AMD EPYC, Intel Xeon).", "r²SCAN+rVV10 relaxation of a molecule in the DFT code, with the learned potential PET-MAD choosing the steps, 4 runs (2 to 14 atoms): 15 to 62 s each on 8 vCPUs (AMD EPYC, Intel Xeon).", "r²SCAN+rVV10 single point of a molecule in the DFT code, with a search for lower electronic states, 4 runs (2 to 14 atoms): 16 to 109 s each on 8 vCPUs (AMD EPYC, Intel Xeon).", "r²SCAN+rVV10 relaxation, with the learned potential PET-MAD choosing the steps, 19 runs (127 to 153 atoms): 31 to 593 s each on 16 vCPUs (AMD EPYC, Intel Xeon).", "anneals by molecular dynamics, and relaxations with a learned potential, and not DFT, 6 runs (141 to 153 atoms): 74 to 184 s each on one shared H100.", "r²SCAN+rVV10 single point, with a search for lower electronic states, 16 runs (127 to 153 atoms): 51 to 202 s each on 16 vCPUs (AMD EPYC, Intel Xeon).", "r²SCAN+rVV10 search for a saddle in the DFT code, with the learned potential PET-MAD choosing the steps, 4 runs (141 to 153 atoms): 54 to 189 s each on 16 vCPUs (AMD EPYC, Intel Xeon).", "rev-vdW-DF2 single point, with a search for lower electronic states, 2 runs (137 to 149 atoms): 41 to 65 s each on 16 vCPUs (AMD EPYC).", "optB88-vdW single point, with a search for lower electronic states, 2 runs (137 to 149 atoms): 66 to 97 s each on 16 vCPUs (Intel Xeon).", "HSE06-D3(BJ) single point, with a search for lower electronic states, 2 runs (137 to 149 atoms): 13 to 16 s each on one H200.", "ωB97M-V single point, with a search for lower electronic states (149 atoms): 30 s on one H100.", "rev-vdW-DF2 single point of a molecule in the DFT code, with a search for lower electronic states, 4 runs (2 to 14 atoms): 15 to 88 s each on 8 vCPUs (AMD EPYC, Intel Xeon).", "optB88-vdW single point of a molecule in the DFT code, with a search for lower electronic states, 4 runs (2 to 14 atoms): 11 to 79 s each on 8 vCPUs (AMD EPYC, Intel Xeon).", "HSE06-D3(BJ) single point of a molecule in the DFT code, with a search for lower electronic states, 4 runs (2 to 14 atoms): 14 to 96 s each on 8 vCPUs (AMD EPYC, Intel Xeon).", "ωB97M-V single point of a molecule in the DFT code, with a search for lower electronic states, 4 runs (2 to 14 atoms): 35 to 260 s each on 8 vCPUs (AMD EPYC, Intel Xeon).", "rev-vdW-DF2 single points on 7 structures in the DFT code, with a search for lower electronic states, 2 runs (141 to 153 atoms): 243 to 927 s each on 16 vCPUs (AMD EPYC, Intel Xeon).", "optB88-vdW single points on 7 structures in the DFT code, with a search for lower electronic states, 2 runs (141 to 153 atoms): 431 to 960 s each on 16 vCPUs (AMD EPYC, Intel Xeon).", "HSE06-D3(BJ) single points on 7 structures in the DFT code, with a search for lower electronic states, 2 runs (141 to 153 atoms): 1,810 to 4,458 s each on 16 vCPUs (AMD EPYC, Intel Xeon).", "ωB97M-V single points on 7 structures in the DFT code, with a search for lower electronic states, 2 runs (141 to 153 atoms): 4,269 to 11,481 s each on 16 vCPUs (AMD EPYC, Intel Xeon).", "r²SCAN+rVV10 force constants by finite differences in the DFT code, 4 runs (137 to 153 atoms): 459 to 1,020 s each on 16 vCPUs (AMD EPYC, Intel Xeon).", "r²SCAN+rVV10 force constants by finite differences in the DFT code (4 atoms): 99 s on 8 vCPUs (AMD EPYC).", "ωB97M-V single point, with a search for lower electronic states (137 atoms): 24 s on one H200."]}